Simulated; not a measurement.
{"formula": "RhAuZn2", "space_group": "P4/mmm", "property": "phonon-limited electrical resistivity", "method": {"name": "Harmonic phonons and their coupling to the electrons by linear response in r²SCAN, without spin–orbit coupling, and then the Boltzmann equation, whose result our own script scales to the converged plasma energy", "program": "dft", "known_error": "In our tests it gave 0.35 to 1.6 times the measured resistivities of 37 compounds, and typically 0.85 times."}, "notes": ["The mesh of phonons stands for a supercell 12 Å wide. The electrons' smearing of 0.4 eV, with which the phonons were calculated, can hide a weak charge-density wave. For the sums over the Fermi surface, the phonons and their coupling were interpolated onto a much denser mesh.", "The resistivity that is given without an axis is the inverse of the conductivity's mean over directions, the mean free path is a mean too, and the plasma energy a root mean square.", "Spin–orbit coupling is left out, which may matter with Au.", "In our tests on 20 superconductors, λ in r²SCAN was typically 1.5 times the value inferred from experiment."], "caution": "Some of these results are doubtful; see the notes after them.", "structure": {"cell": {"a": 4.056, "c": 3.478}, "sites": [["Rh", "1a", 0, 0, 0], ["Au", "1c", 0.5, 0.5, 0], ["Zn", "2e", 0, 0.5, 0.5]], "relaxed_in": "r²SCAN", "starting_structure": "a calculated one from the Open Quantum Materials Database"}, "values": {"resistivity_300K_microohm_cm": 7.3, "resistivity_by_axis_300K_microohm_cm": {"a": 7.9, "c": 6.4}, "resistivity_rise_300K_percent_per_K": 0.35, "resistivity_77K_microohm_cm": 1.3, "resistivity_of_8nm_wire_along_best_of_three_axes_300K_microohm_cm": 23, "current_weighted_mean_free_path_300K_nm": 30, "drude_lifetime_300K_fs": 29, "electronic_thermal_conductivity_by_wiedemann_franz_300K_W_per_m_K": 100, "plasma_energy_eV": 4.8, "plasma_energy_by_axis_eV": {"a": 4.4, "c": 5.6}, "root_mean_square_fermi_speed_1e6_m_per_s": 0.86, "states_of_both_spins_at_fermi_level_per_eV_per_atom": 0.17, "electron_phonon_coupling_lambda": 0.16, "transport_electron_phonon_coupling": 0.16, "phonon_energy_below_which_half_of_the_transport_coupling_lies_meV": 12, "phonon_energy_below_which_half_of_the_resistivity_at_77K_lies_meV": 12}, "ground_state": {"method": "r²SCAN", "program": "dft", "energy_above_hull_meV_per_atom": 0, "magnetic_order": "none"}, "notes_on_the_results": {"notes": ["In μΩ cm, the resistivity is 1207 times the transport coupling, λ_tr, over the square of the plasma energy in eV, times 0.97 for how fully 300 K excites the phonons, and times 0.91 for the rest: the current favours the states that scatter least, and the bands change within kT of the Fermi level. The rise with temperature and the value at 77 K are by Ziman's formula, which at 77 K lay 10 to 80% above the full Boltzmann equation in our tests.", "The wire is a square one along c, the best of three directions at right angles, whose walls scatter every electron diffusely. Wires in other directions may differ: in our two tests on cubic metals, they gave up to 7% more in NiAl, and about twice as much in ReO₃.", "The mean free path isn't scaled to the converged plasma energy, and its convergence with the mesh for the Fermi surface wasn't checked. With an eighth of the points on the mesh for the Fermi surface, the resistivity comes out 3% lower, and changes by up to 3% along single directions, and the wire's differs by 1%. The full mesh's density of states is within 3% of the converged one. The phonons' own mesh wasn't refined. At q = (0.5, 0, 0), q = (0.5, 0, 0.5), q = (0.5, 0.5, 0) and q = (0.5, 0.5, 0.5) in the reciprocal axes of the cell that is given, where a distortion would double the primitive cell, the phonons are merely interpolated, so an instability there could be missed."]}, "run_times": {"this_property": ["r²SCAN single point (4 atoms, 144 k-points): 5 s on 4 vCPUs (Intel Xeon).", "r²SCAN relaxation (4 atoms, 686 k-points, 4 steps): 12 s on 4 vCPUs (Intel Xeon).", "r²SCAN relaxation (4 atoms, 3,718 k-points, 4 steps): 9 s on 16 vCPUs (Intel Xeon).", "r²SCAN DFPT electron–phonon coupling with its ground state, Boltzmann resistivity and Eliashberg equations (4 atoms, 972 k-points, 36-point q-mesh, 18,432-point fine k- and q-mesh): 4.2 min on 60 vCPUs (Intel Xeon).", "Together these used 4.3 vCPU-hours."]}}